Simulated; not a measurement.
{"formula": "C9H11N3O2S", "space_group": "P-1", "property": "orbital make-up of the electronic states", "method": {"name": "r²SCAN+rVV10, with Löwdin's projections of the states", "program": "our DFT code", "known_error": "In our tests on 61 crystals, our DFT code and VASP agreed within 0.05 eV on a centre and 1 point on a share nine times in ten, but another choice of orbitals often changes a share by 10 to 60% of itself, and typically moves a centre by 0.1 eV, or by 0.3 for an early metal's d and 0.7 for a metal's p."}, "notes": ["Our DFT code projects the states on free atoms' orbitals, made orthogonal by Löwdin's method, and our own script averages over energy, so counts and shares are approximate.", "A shell's centre is the mean energy of the middle 80% of its filled states, over all its element's atoms, and its marks are the means around their 10% and 90% points. Its count includes its share of the bonds, so a formally empty shell has one too.", "Energies are from the valence-band top, and states are counted down to −12 eV. A shell may have gaps between its marks, so its centre is a mean and needn't be a level. Weight in a distant band can pull a mark far out, and the centre too.", "The shares of the highest filled and the lowest empty state are means over any states that are degenerate with them. Those within 0.3 eV can differ, since a flatter band nearby can outweigh that state.", "The rest of the states lies in shells that aren't named, such as most elements' outer s, or in no orbital, as between the atoms.", "The remaining notes are on the crystal's structure and ground state.", "In a crystal of molecules, the gap in r²SCAN+rVV10 was typically 35 to 45% narrower than by G₀W₀ in our tests."], "caution": "Some of these results are doubtful; see the notes after them.", "values": {"filled_shells": {"C 2p": {"electrons_per_atom": 2.6, "centre_eV": -5.7, "lower_mark_eV": -9.8, "upper_mark_eV": -1.6}, "H 1s": {"electrons_per_atom": 0.6, "centre_eV": -6.92, "lower_mark_eV": -10.6, "upper_mark_eV": -3.5}, "O 2p": {"electrons_per_atom": 4.3, "centre_eV": -5.64, "lower_mark_eV": -9.4, "upper_mark_eV": -2.3}, "N 2p": {"electrons_per_atom": 3.6, "centre_eV": -5.96, "lower_mark_eV": -10.6, "upper_mark_eV": -1.3}, "S 3p": {"electrons_per_atom": 4.5, "centre_eV": -1.76, "lower_mark_eV": -5.1, "upper_mark_eV": -0.5}}, "shares_within_0.3_eV_of_the_valence_band_top_percent": {"C 2p": 45, "N 2p": 24, "S 3p": 16, "O 2p": 14, "H 1s": 1, "the rest": 1}, "shares_within_0.3_eV_of_the_conduction_band_bottom_percent": {"C 2p": 64, "N 2p": 23, "S 3p": 4, "O 2p": 3, "H 1s": 1, "the rest": 5}, "shares_of_the_highest_filled_state_percent": {"C 2p": 49, "N 2p": 26, "O 2p": 13, "S 3p": 10, "H 1s": 1, "the rest": 2}, "shares_of_the_lowest_empty_state_percent": {"C 2p": 66, "N 2p": 21, "S 3p": 4, "O 2p": 2, "H 1s": 1, "the rest": 6}}, "structure": {"cell": {"a": 4.545, "b": 8.441, "c": 13.547, "alpha": 77.07, "beta": 85.88, "gamma": 75.25}, "sites": [["C", "2i", 0.0615, 0.3208, 0.1638], ["C", "2i", 0.0836, 0.0244, 0.2041], ["C", "2i", 0.1171, 0.953, 0.8729], ["C", "2i", 0.1388, 0.6566, 0.9134], ["C", "2i", 0.1483, 0.2361, 0.8264], ["C", "2i", 0.1756, 0.1612, 0.2232], ["C", "2i", 0.2162, 0.6984, 0.5553], ["C", "2i", 0.2273, 0.7924, 0.9328], ["C", "2i", 0.383, 0.129, 0.3055], ["H", "2i", 0.0972, 0.7103, 0.1715], ["H", "2i", 0.1344, 0.4258, 0.1784], ["H", "2i", 0.167, 0.902, 0.2523], ["H", "2i", 0.2212, 0.2228, 0.7493], ["H", "2i", 0.2316, 0.5333, 0.9597], ["H", "2i", 0.2667, 0.3162, 0.8517], ["H", "2i", 0.2302, 0.4507, 0.5748], ["H", "2i", 0.2455, 0.9341, 0.5607], ["H", "2i", 0.458, 0.5045, 0.6562], ["H", "2i", 0.4504, -0.0006, 0.3484], ["H", "2i", 0.4874, 0.8668, 0.0084], ["O", "2i", 0.226, 0.0773, 0.8953], ["O", "2i", 0.4201, 0.7663, 0.0096], ["N", "2i", 0.2985, 0.5382, 0.6021], ["N", "2i", 0.323, 0.8085, 0.5915], ["N", "2i", 0.4831, 0.2448, 0.3295], ["S", "2i", 0.0094, 0.2312, 0.5479]], "relaxed_in": "r²SCAN+rVV10", "starting_structure": "a measured one from the Crystallography Open Database"}, "ground_state": {"method": "r²SCAN+rVV10", "program": "our DFT code", "energy_above_hull_meV_per_atom": 239, "magnetic_order": "none"}, "notes_on_the_results": {"notes": ["What a shell has below the lowest energy that is counted, as in the 2s bands of N, O and F, is left out, so its count can be short. That limit may run through a band here, so the marks and centres of H 1s and N 2p may depend on it.", "The remaining notes are on the crystal's structure and ground state.", "Its volume ends 5% smaller than in the measured structure from which it began. The calculation leaves out thermal and zero-point expansion."]}, "run_times": {"this_property": ["Our DFT code, r²SCAN+rVV10 single point with density of states (52 atoms, 72 k-points, 455-point k-mesh for the density of states): 3.2 min on 16 vCPUs (Intel Xeon)."]}}